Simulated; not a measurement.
{"series": "ZnO with 12 Cd on cation sites, in a cell of 48 formula units, as a film", "what_changes": "the strain", "about": "These values are gathered from the members' own records, and the series may have further members that aren't given here. A pair of members is compared in the methods that have both. The methods disagree on it if two put it in opposite orders, each by more than any stated margin, and it's otherwise too close to tell if one is within that margin. Signs are counted likewise. A percentage is null where the mean size is within the margin. Agreement between methods doesn't show that they're right.", "quantities": [{"quantity": "the wurtzite phase's gap, in eV", "methods_and_checks": ["DFT, from structures that the learned potential PET-MAD proposed. Each semilocal functional has its own relaxations, and any other method is a single point on those of r²SCAN+rVV10. A film is a bulk cell, strained from its own composition's stress-free wurtzite phase. The gap counts a defect's level. The nearest checks against measurements follow. The HSE06 gap, against AlScN, AlBN, AlYN and ZnMgO films: 12% off on 13 values (mark 10%); the changes are 39% off; 7 of 8 go the right way. This missed our marks."], "members": [{"member": "-3%", "r²SCAN+rVV10": 0.7, "r²SCAN": 0.75, "PBEsol": 0.25, "LDA": 0.3, "HSE06": 1.94}, {"member": "-2%", "r²SCAN+rVV10": 0.72, "r²SCAN": 0.77, "PBEsol": 0.27, "LDA": 0.31, "HSE06": 1.97}, {"member": "-1%", "r²SCAN+rVV10": 0.74, "r²SCAN": 0.79, "PBEsol": 0.29, "LDA": 0.34, "HSE06": 1.99}, {"member": "0%", "r²SCAN+rVV10": 0.76, "r²SCAN": 0.81, "PBEsol": 0.31, "LDA": 0.36, "HSE06": 2.0}, {"member": "1%", "r²SCAN+rVV10": 0.78, "r²SCAN": 0.83, "PBEsol": 0.33, "LDA": 0.38, "HSE06": 2.02}, {"member": "2%", "r²SCAN+rVV10": 0.8, "r²SCAN": 0.84, "PBEsol": 0.35, "LDA": 0.4, "HSE06": 2.03}, {"member": "3%", "r²SCAN+rVV10": 0.82, "r²SCAN": 0.86, "PBEsol": 0.37, "LDA": 0.42, "HSE06": 2.04}], "agreement": {"margin": 0.03, "all methods": {"on_each_member's_sign": {"agree": 7, "disagree": 0}, "on_each_pair's_order": {"agree": 11, "disagree": 0, "too_close_to_tell": 10}}, "r²SCAN against r²SCAN+rVV10": {"on_each_member's_sign": {"agree": 7, "disagree": 0}, "on_each_pair's_order": {"agree": 13, "disagree": 0, "too_close_to_tell": 8}, "mean_difference": 0.0471, "mean_absolute_difference_as_percent_of_the_mean_size": 6.2, "mean_absolute_difference_in_changes_between_members_as_percent_of_their_mean_size": 8.9}, "PBEsol against r²SCAN+rVV10": {"on_each_member's_sign": {"agree": 7, "disagree": 0}, "on_each_pair's_order": {"agree": 15, "disagree": 0, "too_close_to_tell": 6}, "mean_difference": -0.45, "mean_absolute_difference_as_percent_of_the_mean_size": 59.2, "mean_absolute_difference_in_changes_between_members_as_percent_of_their_mean_size": 0.0}, "LDA against r²SCAN+rVV10": {"on_each_member's_sign": {"agree": 7, "disagree": 0}, "on_each_pair's_order": {"agree": 15, "disagree": 0, "too_close_to_tell": 6}, "mean_difference": -0.401, "mean_absolute_difference_as_percent_of_the_mean_size": 52.8, "mean_absolute_difference_in_changes_between_members_as_percent_of_their_mean_size": 5.4}, "HSE06 against r²SCAN+rVV10": {"on_each_member's_sign": {"agree": 7, "disagree": 0}, "on_each_pair's_order": {"agree": 11, "disagree": 0, "too_close_to_tell": 10}, "mean_difference": 1.24, "mean_absolute_difference_as_percent_of_the_mean_size": 163.0, "mean_absolute_difference_in_changes_between_members_as_percent_of_their_mean_size": 23.2}}}, {"quantity": "the barrier to uniform reversal by the layered hexagonal structure, in meV per formula unit", "methods_and_checks": ["DFT, from structures that the learned potential PET-MAD proposed. Each semilocal functional has its own relaxations, and any other method is a single point on those of r²SCAN+rVV10. A film is a bulk cell, strained from its own composition's stress-free wurtzite phase. A barrier is its top over the starting state, so it leaves out the larger climb from any lower structure on the way. Barriers have no measured values. The nearest checks against measurements follow, for r²SCAN+rVV10. The steepest slope of a uniform reversal's energy against its polarisation, in stress-free cells, against alloy films' coercive fields: 4.0 times as large on 9 values (mark 50%). This missed our marks. In clamped AlScN it's 6 times. Films switch by nuclei and moving walls. That slope's relative changes, against those of coercive fields: the changes are 39% off; 12 of 14 go the right way. This met our marks."], "members": [{"member": "-3%", "r²SCAN+rVV10": 351.0, "r²SCAN": 336.2, "PBEsol": 322.8, "LDA": 353.8, "HSE06": 355.8}, {"member": "-2%", "r²SCAN+rVV10": 249.6, "r²SCAN": 298.3, "PBEsol": 301.4, "LDA": 297.7, "HSE06": 364.6}, {"member": "-1%", "r²SCAN+rVV10": 250.8, "r²SCAN": 269.8, "PBEsol": 269.9, "LDA": 283.4, "HSE06": 346.2}, {"member": "0%", "r²SCAN+rVV10": 217.3, "r²SCAN": 226.7, "PBEsol": 225.9, "LDA": 241.9, "HSE06": 284.7}, {"member": "1%", "r²SCAN+rVV10": 179.9, "r²SCAN": 181.9, "PBEsol": 183.2, "LDA": 196.9, "HSE06": 217.2}, {"member": "2%", "r²SCAN+rVV10": 136.2, "r²SCAN": 140.7, "PBEsol": 143.1, "LDA": 152.2, "HSE06": 174.4}, {"member": "3%", "r²SCAN+rVV10": 97.9, "r²SCAN": 104.2, "PBEsol": 107.2, "LDA": 112.6, "HSE06": 135.7}], "agreement": {"margin": 2.0, "all methods": {"on_each_member's_sign": {"agree": 7, "disagree": 0}, "on_each_pair's_order": {"agree": 19, "disagree": 1, "too_close_to_tell": 1}}, "r²SCAN against r²SCAN+rVV10": {"on_each_member's_sign": {"agree": 7, "disagree": 0}, "on_each_pair's_order": {"agree": 20, "disagree": 0, "too_close_to_tell": 1}, "mean_difference": 10.7, "mean_absolute_difference_as_percent_of_the_mean_size": 7.1, "mean_absolute_difference_in_changes_between_members_as_percent_of_their_mean_size": 21.7}, "PBEsol against r²SCAN+rVV10": {"on_each_member's_sign": {"agree": 7, "disagree": 0}, "on_each_pair's_order": {"agree": 20, "disagree": 0, "too_close_to_tell": 1}, "mean_difference": 10.1, "mean_absolute_difference_as_percent_of_the_mean_size": 8.6, "mean_absolute_difference_in_changes_between_members_as_percent_of_their_mean_size": 25.9}, "LDA against r²SCAN+rVV10": {"on_each_member's_sign": {"agree": 7, "disagree": 0}, "on_each_pair's_order": {"agree": 20, "disagree": 0, "too_close_to_tell": 1}, "mean_difference": 22.3, "mean_absolute_difference_as_percent_of_the_mean_size": 10.5, "mean_absolute_difference_in_changes_between_members_as_percent_of_their_mean_size": 17.0}, "HSE06 against r²SCAN+rVV10": {"on_each_member's_sign": {"agree": 7, "disagree": 0}, "on_each_pair's_order": {"agree": 19, "disagree": 1, "too_close_to_tell": 1}, "mean_difference": 56.6, "mean_absolute_difference_as_percent_of_the_mean_size": 26.7, "mean_absolute_difference_in_changes_between_members_as_percent_of_their_mean_size": 45.0}}}, {"quantity": "the barrier on the lowest free path found, in meV per formula unit", "methods_and_checks": ["DFT, from structures that the learned potential PET-MAD proposed. Each semilocal functional has its own relaxations, and any other method is a single point on those of r²SCAN+rVV10. A film is a bulk cell, strained from its own composition's stress-free wurtzite phase. A barrier is its top over the starting state, so it leaves out the larger climb from any lower structure on the way. On a free path the rows of atoms needn't reverse in step, so its barrier depends on the cell's size. The main method is r²SCAN+rVV10. The other methods have only the saddle that is highest in the main one. Barriers have no measured values. The nearest checks against measurements follow, for r²SCAN+rVV10. The steepest slope of a uniform reversal's energy against its polarisation, in stress-free cells, against alloy films' coercive fields: 4.0 times as large on 9 values (mark 50%). This missed our marks. In clamped AlScN it's 6 times. Films switch by nuclei and moving walls. That slope's relative changes, against those of coercive fields: the changes are 39% off; 12 of 14 go the right way. This met our marks."], "members": [{"member": "-3%", "r²SCAN+rVV10": 72.0, "r²SCAN": 65.1, "PBEsol": 62.3, "LDA": 71.3, "HSE06": 59.7}, {"member": "-2%", "r²SCAN+rVV10": 70.6, "r²SCAN": 63.6, "PBEsol": 60.9, "LDA": 69.5, "HSE06": 58.4}, {"member": "-1%", "r²SCAN+rVV10": 65.7, "r²SCAN": 60.0, "PBEsol": 57.7, "LDA": 65.2, "HSE06": 57.2}, {"member": "0%", "r²SCAN+rVV10": 60.1, "r²SCAN": 54.3, "PBEsol": 52.2, "LDA": 59.6, "HSE06": 50.8}, {"member": "1%", "r²SCAN+rVV10": 54.0, "r²SCAN": 49.1, "PBEsol": 48.0, "LDA": 54.4, "HSE06": 47.3}, {"member": "2%", "r²SCAN+rVV10": 49.7, "r²SCAN": 46.2, "PBEsol": 45.0, "LDA": 50.5, "HSE06": 46.9}, {"member": "3%", "r²SCAN+rVV10": 43.0, "r²SCAN": 40.7, "PBEsol": 40.2, "LDA": 44.7, "HSE06": 43.8}], "agreement": {"margin": 2.0, "all methods": {"on_each_member's_sign": {"agree": 7, "disagree": 0}, "on_each_pair's_order": {"agree": 18, "disagree": 0, "too_close_to_tell": 3}}, "r²SCAN against r²SCAN+rVV10": {"on_each_member's_sign": {"agree": 7, "disagree": 0}, "on_each_pair's_order": {"agree": 20, "disagree": 0, "too_close_to_tell": 1}, "mean_difference": -5.16, "mean_absolute_difference_as_percent_of_the_mean_size": 8.7, "mean_absolute_difference_in_changes_between_members_as_percent_of_their_mean_size": 15.5}, "PBEsol against r²SCAN+rVV10": {"on_each_member's_sign": {"agree": 7, "disagree": 0}, "on_each_pair's_order": {"agree": 20, "disagree": 0, "too_close_to_tell": 1}, "mean_difference": -6.97, "mean_absolute_difference_as_percent_of_the_mean_size": 11.8, "mean_absolute_difference_in_changes_between_members_as_percent_of_their_mean_size": 23.3}, "LDA against r²SCAN+rVV10": {"on_each_member's_sign": {"agree": 7, "disagree": 0}, "on_each_pair's_order": {"agree": 20, "disagree": 0, "too_close_to_tell": 1}, "mean_difference": 0.0143, "mean_absolute_difference_as_percent_of_the_mean_size": 1.4, "mean_absolute_difference_in_changes_between_members_as_percent_of_their_mean_size": 8.8}, "HSE06 against r²SCAN+rVV10": {"on_each_member's_sign": {"agree": 7, "disagree": 0}, "on_each_pair's_order": {"agree": 18, "disagree": 0, "too_close_to_tell": 3}, "mean_difference": -7.29, "mean_absolute_difference_as_percent_of_the_mean_size": 12.7, "mean_absolute_difference_in_changes_between_members_as_percent_of_their_mean_size": 43.2}}}, {"quantity": "the polarisation that reverses by the layered hexagonal structure, in μC/cm²", "methods_and_checks": ["DFT, from structures that the learned potential PET-MAD proposed. Each semilocal functional has its own relaxations, and any other method is a single point on those of r²SCAN+rVV10. A film is a bulk cell, strained from its own composition's stress-free wurtzite phase. The nearest checks against measurements follow, for r²SCAN+rVV10. The polarisation, against the remanent one of AlScN, AlBN, AlYN, AlGdN, GaScN and ZnMgO films: 7% off on 15 values (mark 10%); the changes are 37% off; 6 of 6 go the right way. This met our marks."], "members": [{"member": "-3%", "r²SCAN+rVV10": 93.2, "r²SCAN": 92.2, "PBEsol": 93.3, "LDA": 96.4}, {"member": "-2%", "r²SCAN+rVV10": 88.5, "r²SCAN": 87.6, "LDA": 91.5}, {"member": "-1%", "r²SCAN+rVV10": 83.8, "r²SCAN": 83.1, "PBEsol": 84.1, "LDA": 86.7}, {"member": "0%", "r²SCAN+rVV10": 79.1, "r²SCAN": 78.6, "PBEsol": 79.6, "LDA": 82.0}, {"member": "1%", "r²SCAN+rVV10": 74.3, "r²SCAN": 74.1, "PBEsol": 75.3, "LDA": 77.3}, {"member": "2%", "r²SCAN+rVV10": 69.5, "r²SCAN": 69.5, "PBEsol": 70.8, "LDA": 72.5}, {"member": "3%", "r²SCAN+rVV10": 64.3, "r²SCAN": 64.7, "PBEsol": 66.1, "LDA": 67.6}], "agreement": {"margin": 0.3, "all methods": {"on_each_member's_sign": {"agree": 7, "disagree": 0}, "on_each_pair's_order": {"agree": 21, "disagree": 0}}, "r²SCAN against r²SCAN+rVV10": {"on_each_member's_sign": {"agree": 7, "disagree": 0}, "on_each_pair's_order": {"agree": 21, "disagree": 0}, "mean_difference": -0.414, "mean_absolute_difference_as_percent_of_the_mean_size": 0.7, "mean_absolute_difference_in_changes_between_members_as_percent_of_their_mean_size": 4.8}, "LDA against r²SCAN+rVV10": {"on_each_member's_sign": {"agree": 7, "disagree": 0}, "on_each_pair's_order": {"agree": 21, "disagree": 0}, "mean_difference": 3.04, "mean_absolute_difference_as_percent_of_the_mean_size": 3.9, "mean_absolute_difference_in_changes_between_members_as_percent_of_their_mean_size": 1.3}, "PBEsol against r²SCAN+rVV10": {"on_each_member's_sign": {"agree": 6, "disagree": 0}, "on_each_pair's_order": {"agree": 15, "disagree": 0}, "mean_difference": 0.833, "mean_absolute_difference_as_percent_of_the_mean_size": 1.1, "mean_absolute_difference_in_changes_between_members_as_percent_of_their_mean_size": 6.2}}}]}